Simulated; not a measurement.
{"formula": "TaPd3", "space_group": "I4/mmm", "property": "surface energy and work function", "of": {"face": "(1 1 2)", "termination": "TaPd3, with TaPd3 at 2.27 Å beneath it as cut"}, "method": {"name": "r²SCAN on a slab", "program": "dft", "known_error": "In our r²SCAN tests, work functions were 0.2 eV too low on average and up to 0.7 (37 faces of 16 crystals), and five elements' mean surface energies within 21% of measurement; compounds' are untested."}, "notes": ["The surface stress is rough: in our test on one face of a metal, it went from 0.8 to 1.9 N/m with the mesh and the thickness.", "The cut breaks 22.4 Pd–Pd (2.75 to 2.79 Å) and 22.4 Ta–Pd (2.75 to 2.79 Å) bonds per nm², for the two new faces together.", "The slab is bare and stoichiometric. A learned potential (PET-OMat) chose its cut and starting positions, from which r²SCAN relaxed it. A reconstruction may have been missed, and no other thickness was tried.", "The values leave out spin–orbit coupling."], "structure": {"cell": {"a": 3.894, "c": 8.007}, "sites": [["Ta", "2a", 0, 0, 0], ["Pd", "2b", 0, 0, 0.5], ["Pd", "4d", 0, 0.5, 0.25]], "relaxed_in": "r²SCAN", "starting_structure": "a measured one from the Crystallography Open Database", "slab": {"atoms": 28, "thickness_A": 15.9, "surface_cell": {"a": 4.86, "b": 5.51, "gamma": 90.0}}}, "values": {"surface_energy_J_per_m2": 2.02, "work_function_eV": 4.89, "tensile_surface_stress_averaged_over_directions_N_per_m": 2.4, "outer_atoms_move_out_from_slab_middle_A": {"Pd": 0.02, "Ta": -0.2}}, "ground_state": {"method": "r²SCAN", "program": "dft", "energy_above_hull_meV_per_atom": 0, "magnetic_order": "none"}, "run_times": {"this_property": ["The learned potential PET-OMat, first guess at the structure, which DFT may not use (4 atoms): 13 s on 4 vCPUs (Intel Xeon).", "The learned potential PET-OMat, screening and relaxations of candidate slabs, 3 runs (at most 112 atoms): from 25 s (1 face) to 2.0 min (13 faces) on 16 vCPUs (AMD EPYC), summing to 3.0 min.", "r²SCAN relaxation in a fixed cell, 5 runs (cell with vacuum): from 41 s (16 atoms, 100 k-points, 3 steps) to 2.0 min (32 atoms, 50 k-points, 4 steps) on 16 vCPUs (AMD EPYC), summing to 6.7 min.", "r²SCAN single point, 5 runs: from 20 s (8 atoms, 1,700 k-points) to 77 s (32 atoms, 98 k-points, cell with vacuum) on 16 vCPUs (AMD EPYC), summing to 3.9 min.", "r²SCAN single point, 5 runs: from 48 s (4 atoms, 3,724 k-points) to 1.9 min (16 atoms, 196 k-points, cell with vacuum) on 4 vCPUs, summing to 6.9 min.", "Together these used 4.1 vCPU-hours.", "These runs were for 5 cuts of its faces together."]}}